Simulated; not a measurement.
{"formula": "Zn2Sn2As3P", "space_group": "C2", "property": "surface energy and band edges", "of": {"face": "(1 1 0)", "terminations": ["half a plane of As, with Zn at 0.67 Å beneath it as cut", "half a plane of As, with Zn at 0.58 Å, As at 1.17 Å and Sn at 1.97 Å beneath it as cut"]}, "method": {"name": "r²SCAN+rVV10 on a slab, with HSE06 for the band edges that are marked so", "program": "dft", "known_error": "In our tests on ten faces, ionisation energies were on average 0.4 eV off in HSE06 and 0.8 in r²SCAN, and up to 1.1 and 1.7 too low (MgO), and seven faces' affinities 0.3 and 0.4 eV off on average, and up to 0.9 and 1.2; the surface energy is untested."}, "notes": ["The cut leaves half of one plane on each side, and a face that ends in a whole plane can have very different values.", "The cut breaks 5.3 Zn–As (2.45 to 2.46 Å), 2.7 Sn–As (2.60 to 2.61 Å) and 2.7 Zn–P (2.36 Å) bonds per nm², for the two new faces together.", "The slab's two sides differ, so its energy and stress are their means, and any pair of numbers is in the order of the terminations.", "The slab is bare and stoichiometric. A learned potential (PET-OMat) chose its cut and starting positions, from which r²SCAN+rVV10 relaxed it, with its middle held. A reconstruction may have been missed.", "The values leave out spin–orbit coupling."], "caution": "Some of these results are doubtful; see the notes after them.", "values": {"mean_surface_energy_J_per_m2": 0.92, "ionisation_energy_eV": [4.76, 4.58], "electron_affinity_eV": [4.18, 4.01], "ionisation_energy_hse06_eV": [4.89, 4.71], "electron_affinity_hse06_eV": [3.92, 3.73], "mean_tensile_surface_stress_averaged_over_directions_N_per_m": 1.6, "outer_atoms_move_out_from_slab_middle_A": [{"As": -0.2}, {"As": 0.0}]}, "structure": {"cell": {"a": 12.968, "b": 5.792, "c": 5.775, "beta": 116.44}, "sites": [["Zn", "4c", 0.1206, 0, 0.8604], ["Sn", "4c", 0.1244, 0.4877, 0.3776], ["As", "2a", 0, 0.7662, 0], ["As", "4c", 0.2499, 0.7416, 0.7769], ["P", "2b", 0, 0.2252, 0.5]], "relaxed_in": "r²SCAN+rVV10", "starting_structure": "a calculated one from the Open Quantum Materials Database", "slab": {"atoms": 64, "thickness_A": 20.7, "surface_cell": {"a": 7.1, "b": 10.82, "gamma": 102.8}}}, "ground_state": {"method": "r²SCAN+rVV10", "program": "dft", "energy_above_hull_meV_per_atom": 2, "magnetic_order": "none"}, "notes_on_the_results": {"notes": ["Relaxing forms new As–P bonds of 2.45 Å.", "It moves As atoms by up to 1.2 Å, so the values are of a face that has rearranged, and may no longer end as it was cut.", "Another cut of this face, which the learned potential puts about as low or lower, wasn't calculated to the end or failed a check.", "The remaining notes are on the crystal's structure and ground state.", "At its size, the gap in r²SCAN+rVV10 is typically 20 to 40% too narrow, by our tests, and can be under half the real one."]}, "run_times": {"this_property": ["The learned potential PET-OMat, first guess at the structure, which DFT may not use (8 atoms): 10 s on 4 vCPUs (AMD EPYC).", "The learned potential PET-OMat, screening and relaxations of candidate slabs, 3 runs (at most 128 atoms): from 52 s (1 face) to 5.4 min (15 faces) on 16 vCPUs, summing to 7.7 min.", "r²SCAN+rVV10 single point, 23 runs: from 16 s (16 atoms, 84 k-points) to 8.1 min (64 atoms, 40 k-points, cell with vacuum) on 16 vCPUs (AMD EPYC), summing to 33 min.", "r²SCAN+rVV10 single point, 3 runs: from 22 s (8 atoms, 140 k-points) to 45 s (16 atoms, 105 k-points) on 4 vCPUs (AMD EPYC), summing to 90 s.", "r²SCAN+rVV10 relaxation in a fixed cell, 9 runs (cell with vacuum): from 51 s (24 atoms, 16 k-points, 7 steps) to 3.5 min (64 atoms, 12 k-points, 8 steps) on 16 vCPUs (AMD EPYC), summing to 16 min.", "r²SCAN+rVV10 single point with band energies, 3 runs (64 atoms, cell with vacuum): from 2.7 min (12 k-points, bands at 17 k-points) to 3.1 min (15 k-points, bands at 18 k-points) on 16 vCPUs (AMD EPYC), summing to 8.6 min.", "r²SCAN+rVV10 single point with band energies, 2 runs (8 atoms, bands at 1 k-point): 14 s (75 k-points) and 19 s (5×5×5 k-mesh) on 4 vCPUs (AMD EPYC).", "HSE06 single point with band energies (8 atoms, 75 k-points, bands at 3 k-points): 21 s on 16 vCPUs (AMD EPYC).", "HSE06 single point, 2 runs (cell with vacuum): 17 min (24 atoms, 12 k-points) and 98 min (48 atoms, 6 k-points) on 16 vCPUs (AMD EPYC).", "HSE06 single point, 2 runs (48 atoms, 6 k-points, cell with vacuum): 35 to 41 min each on 32 vCPUs (AMD EPYC).", "Together these used 89 vCPU-hours.", "These runs were for 5 cuts of its faces together."]}}